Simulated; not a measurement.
{"formula": "MgNiAu2", "space_group": "P4/mmm", "property": "orbital make-up of the electronic states", "method": {"name": "r²SCAN, with Löwdin's projections of the states", "program": "our DFT code", "known_error": "In our tests on 61 crystals, our DFT code and VASP agreed within 0.05 eV on a centre and 1 point on a share nine times in ten, but another choice of orbitals often changes a share by 10 to 60% of itself, and typically moves a centre by 0.1 eV, or by 0.3 for an early metal's d and 0.7 for a metal's p."}, "notes": ["Our DFT code projects the states on free atoms' orbitals, made orthogonal by Löwdin's method, and our own script averages over energy, so counts and shares are approximate.", "A shell's centre is the mean energy of the middle 80% of its filled states, over all its element's atoms, and its marks are the means around their 10% and 90% points. Its count includes its share of the bonds, so a formally empty shell has one too.", "Energies are from the Fermi level, and states are counted down to −12 eV. A shell may have gaps between its marks, so its centre is a mean and needn't be a level. Weight in a distant band can pull a mark far out, and the centre too.", "Densities of states are of both spins, and are converged to about 5%, except beside narrow peaks and in dips. Those at the Fermi level are averaged over about 0.1 eV, so beside a steep edge they take in its tail.", "These states are calculated without spin–orbit coupling, which would split Au 5d."], "caution": "Some of these results are doubtful; see the notes after them.", "values": {"filled_shells": {"Ni 3d": {"electrons_per_atom": 9.0, "centre_eV": -1.09, "lower_mark_eV": -2.7, "upper_mark_eV": -0.6}, "Au 5d": {"electrons_per_atom": 9.8, "centre_eV": -5.03, "lower_mark_eV": -6.5, "upper_mark_eV": -3.2}}, "states_at_the_fermi_level_per_eV_per_atom": 0.24, "mean_states_per_eV_per_atom_in_ranges_from_the_fermi_level": {"−1.5 to 0 eV": 1.59, "−0.3 to 0 eV": 0.34, "0 to 0.3 eV": 0.22, "0 to 1.5 eV": 0.31}, "shares_at_the_fermi_level_percent": {"Ni 3d": 36, "Au 5d": 12, "the rest": 52}, "states_at_the_fermi_level_per_eV_per_atom_of_its_element": {"Ni 3d": 0.34, "Au 5d": 0.056}}, "structure": {"cell": {"a": 4.03, "c": 3.755}, "sites": [["Mg", "1a", 0, 0, 0], ["Ni", "1c", 0.5, 0.5, 0], ["Au", "2e", 0, 0.5, 0.5]], "relaxed_in": "r²SCAN", "starting_structure": "a calculated one from the Alexandria database"}, "ground_state": {"method": "r²SCAN", "program": "our DFT code", "energy_above_hull_meV_per_atom": 52, "magnetic_order": "none"}, "notes_on_the_results": {"notes": ["Within 1.5 eV of the Fermi level the density of states, per eV and atom and averaged over about 0.1 eV, is highest (4.37) at −1.10 eV. It stays above half of that from −1.28 to −0.88 eV. Within 1.5 eV of the Fermi level it is lowest (0.22) at +0.25 eV.", "The rest of the states lies in shells that aren't named, such as most elements' outer s, or in no orbital, as between the atoms. At the Fermi level it is so large that the named shells are a poor description. Most metals' empty p shells aren't projected on, so their neighbours' counts and shares take in part of that weight."]}, "run_times": {"this_property": ["Our DFT code, r²SCAN single point with density of states (4 atoms, 810 k-points, 4,608-point k-mesh for the density of states): 24 s on 4 vCPUs (AMD EPYC)."]}}